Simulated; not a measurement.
{"formula": "PaTiBr6", "space_group": "C2/m", "property": "magnetic ground state among collinear orders", "method": {"name": "r²SCAN+U+rVV10 (U = 1.4 eV on Ti)", "program": "dft", "known_error": "On oxides and halides with a U in our tests, it told rightly whether a magnet has a net moment or is an antiferromagnet in 158 of 184, missed measured ordered moments by 0.3 μB on average, and gave an order to 10 of 11 that really have none."}, "notes": ["The moments are spins alone, and a site's is that within a sphere whose radius is about 0.4 of its atom's shortest bond.", "The values with spin–orbit coupling rest on a further run, with no atom moved and the spins started along c. All the others leave it out.", "Few compounds of Pa have been made, so a missing competing phase is likelier than usual.", "A partly filled 5f shell has several states in r²SCAN, and a calculation can end in one that is up to 0.1 eV per atom above the lowest, with another gap and another ranking of the magnetic orders.", "The moments on protactinium are the spins alone, without the orbital moment, which opposes the spin and is usually as large or larger. The real moments on protactinium, and their order, may be quite different, or they may vanish.", "r²SCAN puts the filled 5f levels of protactinium too high and the empty ones too low, so the real gap may be much wider than r²SCAN's, as it was by 1.5 to 2 eV in our tests of three dioxides.", "With spin–orbit coupling a gap in r²SCAN+U+rVV10 is usually too narrow, so it needn't be nearer the real one than the gap without."], "caution": "Some of these results are doubtful; see the notes after them.", "values": {"magnetic_order": "ferromagnetic", "kind_of_order_is_decided_in_this_method": false, "net_moment_μB_per_formula_unit": 3.0, "magnetisation_T": 0.14, "site_moments_μB": {"Pa": 1.04, "Ti": 1.56}, "with_spin_orbit": {"sizes_of_spin_moments_μB": {"Pa": 0.96, "Ti": 1.57}, "net_spin_moment_μB_per_formula_unit": 2.93}, "without_it_on_the_same_k_points": {"sizes_of_spin_moments_μB": {"Pa": 1.04, "Ti": 1.56}, "net_spin_moment_μB_per_formula_unit": 3.0}, "list_of_orders": [{"order": "parallel spins", "energy_meV_per_magnetic_atom": 0}, {"order": "spins opposed in none of the Pa–Ti pairs at 3.94 Å, none at 5.50 Å and all of the Pa–Pa pairs at 6.79 Å", "energy_meV_per_magnetic_atom": 0.0}, {"order": "spins opposed in none of the Pa–Ti pairs at 3.94 Å, half at 5.50 Å and 1/4 of the Pa–Pa pairs at 6.79 Å", "energy_meV_per_magnetic_atom": 1.3}, {"order": "spins opposed in none of the Pa–Ti pairs at 3.94 Å, all at 5.50 Å and half of the Pa–Pa pairs at 6.79 Å", "energy_meV_per_magnetic_atom": 2.5}, {"order": "Pa opposed to Ti (spins opposed in all of the Pa–Ti pairs at 3.94 Å, all at 5.50 Å and none of the Pa–Pa pairs at 6.79 Å)", "energy_meV_per_magnetic_atom": 18.0}]}, "structure": {"cell": {"a": 6.769, "b": 11.77, "c": 6.768, "beta": 108.81}, "sites": [["Pa", "2a", 0, 0, 0], ["Ti", "2d", 0, 0.5, 0.5], ["Br", "4i", 0.252, 0, 0.7453], ["Br", "8j", 0.2385, 0.3363, 0.741]], "relaxed_in": "r²SCAN+U+rVV10 (U = 1.4 eV on Ti)", "starting_structure": "a calculated one from the Alexandria database"}, "ground_state": {"method": "r²SCAN+U+rVV10", "program": "dft", "energy_above_hull_meV_per_atom": 27}, "notes_on_the_results": {"notes": ["By their coarse meshes of k-points, the list's energies can be several meV off.", "The magnetic order is undecided, since the lowest states are too close to rank with confidence. One of them has opposed spins and no net moment, and the values are for another. The pairs that Br bridges at over 140° are Pa–Br–Ti at 5.50 Å (180°).", "This is the lowest state found from 16 collinear starts. The list's distances and energies, per Pa or Ti atom, are from rougher runs with fewer k-points, on the structure relaxed from parallel spins. With the full k-points, and relaxed only where that promised a gain, the best other state lies within 0.1 meV per Pa or Ti atom of it. In the rougher runs, an opposed order at +2.5 meV per Pa or Ti atom has a gap in r²SCAN+U+rVV10 that is 0.05 eV wider than parallel spins'. The list leaves out further states, from +9.5 up.", "The electrons with a U may settle in several states, and this is the lowest that a search found in this cell."]}}